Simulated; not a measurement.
{"series": "Selective deposition: a molecule's loss from a layer of each inhibitor on bare Cu(100), by heat", "what_changes": "the inhibitor", "about": "These values are gathered from the members' own records, and the series may have further members that aren't given here. A pair of members is compared in the methods that have both. The methods disagree on it if two put it in opposite orders, each by more than any stated margin, and it's otherwise too close to tell if one is within that margin. Signs are counted likewise. A percentage is null where the mean size is within the margin. Agreement between methods doesn't show that they're right.", "quantities": [{"quantity": "the energy of the fastest reaction's top, from the reactants, in eV", "methods_and_checks": ["Each member is the first loss from one small, full layer, of a molecule from its better-held half (or of the nearest pairs, for a disulfide). A molecule's going back as it came is left out of the losses by heat. Which sorts were searched depends on what lies near those molecules, such as a proton of the face's, so a difference between members may be their packings' doing. A lower path, or another reaction altogether, may exist. Plane-wave PAW DFT on slabs in the DFT code. Learned potentials proposed the structures, r²SCAN+rVV10 converged them, and any other method is a single point on those. Energies have no zero-point terms. The fastest of the searched reactions is taken for each member, by transition-state theory at 250 °C and 10 Pa, so its sort can change along the series. No rate can exceed the gas's collisions with a site. A star marks what is bound to the surface, and an amorphous face is one small patch, whose sites may not be typical. A product can fall back until its by-product leaves, or until a further step uses it up, which is assumed to take a second. An H atom that splits off an arriving molecule on a metal is assumed not to return. This method's transition states missed our check against measurements: r²SCAN+rVV10 put 18 of 19, mostly of small molecules on silicon and metals, lower against the gas than experiments do, and was off by 0.38 eV on average (76% of their mean size, or 3.7 decades in a rate at 250 °C), and rev-vdW-DF2 by 0.30 eV (59%). A second check judged r²SCAN+rVV10's mean errors by pass marks that we fixed beforehand. Its measurements are mostly of small molecules, and its desorptions mostly of weakly bound ones, near 200 K. The 55 free-energy barriers to desorption from metals were 22% off, mostly too high, which passes, but is no better than guessing one value for all (rev-vdW-DF2 was 30% off, mostly too low, and misses). Without Au and Ag r²SCAN+rVV10's error is 32%, which would miss. The 31 on bare oxides and graphite were 18% off, which passes (rev-vdW-DF2 was 29% off, and misses). The 20 prefactors of desorption were 1.5 decades off, mostly too high, which only just passes, but is no better than guessing one value for all. The 16 free-energy barriers to a first reaction on metals were 26% off, mostly too low, which misses (rev-vdW-DF2 was 26% off, mostly too low, and misses). The 14 free-energy barriers to a layer's decomposition on metals were 51% off, mostly too high, which misses, and is no better than guessing one value for all (rev-vdW-DF2 was 50% off, and misses). The worst was four times too high, in a perfect layer that left its fragments no free site, and 3 more layers gave no value. The 10 chances that a precursor reacts at a collision were 4.2 decades off, too high in 8, which misses, and is no better than guessing one value for all (rev-vdW-DF2 was 4.0 decades off, too high in 8, and misses). About half of those references are our estimates from the dose that saturates a face, whereas the calculation is for its best site. The 12 chances that H₂ or CH₄ reacts at a collision with a metal were 1.6 decades off, too high in 12, which passes (rev-vdW-DF2 was 1.0 decades off, too high in 10, and passes). The 43 full layers' densities were 27% off, which misses. On metals the outcome was right for 42 of 43 molecules that react on heating, and 18 of 27 that leave whole, which misses. Another 5 of its slowest cases hadn't ended. No rate was checked for a precursor of Mo, Ru or Hf, on a native oxide, or for any precursor on a layer. These are calculated steps on ideal slabs, and no forecast of whether or where a film grows, even where the methods agree. A rule that we built on such steps called 22 of 50 published cases of selective deposition rightly (44%), where always saying “no selectivity” gets 25."], "members": [{"member": "BuSH [butanethiol]", "note": "C₄H₉S* → C₄H₉* + S*. This scission counts as the fastest, as its top is crossed far more often than any other loss is completed. The layer is crowded, in that its weakest molecule gains 0.6 eV less than a lone one in r²SCAN+rVV10. Any one molecule's loss can relieve that, so a fast loss may only thin the layer. In C₄H₉S* → C₄H₉* + S* nothing was followed to the gas. Its products were reached by no joined path, and may still lie far above their lowest places. So the molecule may decompose nearly as fast as it crosses that top.", "r²SCAN+rVV10": 0.79, "rev-vdW-DF2": 0.89, "optB88-vdW": 0.89}, {"member": "SiMe₃(NMe₂) [(dimethylamino)trimethylsilane]", "note": "C₅H₁₄NSi* → CH₂* + C₄H₁₂NSi*. Its top has no imaginary vibration among the atoms that were moved, so it's very flat, or needs more of the face to move. In C₅H₁₄NSi* → CH₂* + C₄H₁₂NSi* nothing was followed to the gas. Its products lie where the path ended, which may be far above their lowest places. So the molecule may decompose nearly as fast as it crosses that top. Only the scission of one of each molecule's Si–C bonds was searched. Its other bonds may part far sooner.", "r²SCAN+rVV10": 0.97, "rev-vdW-DF2": 0.99, "optB88-vdW": 1.08}], "agreement": {"margin": 0.03, "all methods": {"on_each_member's_sign": {"agree": 2, "disagree": 0}, "on_each_pair's_order": {"agree": 1, "disagree": 0}}, "rev-vdW-DF2 against r²SCAN+rVV10": {"on_each_member's_sign": {"agree": 2, "disagree": 0}, "on_each_pair's_order": {"agree": 1, "disagree": 0}, "mean_difference": 0.06, "mean_absolute_difference_as_percent_of_the_mean_size": 6.8, "mean_absolute_difference_in_changes_between_members_as_percent_of_their_mean_size": 44.4}, "optB88-vdW against r²SCAN+rVV10": {"on_each_member's_sign": {"agree": 2, "disagree": 0}, "on_each_pair's_order": {"agree": 1, "disagree": 0}, "mean_difference": 0.105, "mean_absolute_difference_as_percent_of_the_mean_size": 11.9, "mean_absolute_difference_in_changes_between_members_as_percent_of_their_mean_size": 5.6}}}]}